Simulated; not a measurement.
{"formula": "LaPN2", "space_group": "C2/c", "property": "effective masses", "method": {"name": "r²SCAN without spin–orbit coupling or phonons, as the bare bands' conductivity masses, averaged over each edge's carriers at 300 K", "program": "The DFT code and BoltzTraP2 26.3.1"}, "notes": ["A carrier's mass is the harmonic mean over directions.", "The distance to the next band is the least at one k-point, among the states within 0.1 eV of the edge.", "Coordinates of k are in the reciprocal axes of the conventional cell."], "caution": "Some of these results are doubtful; see the notes after them.", "structure": {"cell": {"a": 7.014, "b": 6.366, "c": 6.986, "beta": 116.06}, "sites": [["La", "4e", 0, 0.1502, 0.25], ["P", "4e", 0, 0.656, 0.25], ["N", "8f", 0.1208, 0.2094, 0.6435]], "relaxed_in": "r²SCAN", "starting_structure": "a calculated one from the Open Quantum Materials Database"}, "values": {"electron_mass_mₑ": 0.75, "electron_masses_by_direction_mₑ": {"at 8° from [10−1]": 0.63, "along b": 0.72, "at 8° from [101]": 0.99}, "electron_density_of_states_mass_mₑ": 1.2, "effective_density_of_conduction_states_at_300_K_per_cm3": 3.2e+19, "conduction_bottom_at": "near k = (0.19, 0, −0.48)", "distance_to_the_next_conduction_band_eV": 0.28, "hole_mass_mₑ": 1.7, "hole_masses_by_direction_mₑ": {"at 14° from a": 0.99, "along b": 1.7, "at 14° from the normal to the ab plane": 5.3}, "hole_density_of_states_mass_mₑ": 3.8, "effective_density_of_valence_states_at_300_K_per_cm3": 1.9e+20, "valence_top_at": "near k = (0, 0.75, 0)", "distance_to_the_next_valence_band_eV": 0.2}, "ground_state": {"method": "r²SCAN", "program": "dft", "energy_above_hull_meV_per_atom": 203, "magnetic_order": "none"}, "notes_on_the_results": {"notes": ["The gap of these bands, 1.08 eV, is well under HSE06's with spin–orbit coupling, 1.82, so their edges may be other states than the real ones, or have other shapes.", "The remaining notes are on the crystal's structure and ground state.", "At its size, the gap in r²SCAN is typically 20 to 40% too narrow, by our tests, and can be under half the real one."], "on_the_method": {"known_error": "These bands' gap is far from HSE06's, which our tests don't cover, and a light band's mass can then be off by a factor of two or more."}}, "run_times": {"this_property": ["r²SCAN single point with band energies, 2 runs (8 atoms, 75 k-points): 7 s (bands at 2 k-points) and 11 s (bands at 113 k-points) on 4 vCPUs (AMD EPYC).", "r²SCAN single point with band energies, 4 runs (8 atoms, 75 k-points): from 7 s (bands at 290 k-points) to 9 s (bands at 320 k-points) on 16 vCPUs, summing to 31 s.", "BoltzTraP2, band interpolation and Boltzmann transport (8 atoms, 4 bands, 614 irreducible k-points): 9 s on 4 vCPUs (AMD EPYC).", "Together these used 10 vCPU-minutes."]}}